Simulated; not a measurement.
{"property": "migration barrier of a dopant or an impurity", "host": "SiGe", "host_structure": "ordered zinc-blende", "guest": "La", "defect": "interstitial La", "charge": 3, "unpaired_electrons": 0, "choice_of_charge": "Only this charge was tried. It needn't be the stable one at a given Fermi level.", "definition": "The highest point of the lowest path that was found on which the guest can travel without end in at least one direction, counted from the defect's lowest form (a form is a relaxed local minimum), at a fixed charge and spin. As for diffusion in equilibrium, the path needn't pass through that form, though a guest that starts there has to get out of it first. The guest may take a host atom's site while that atom stays beside it (within 3.3 Å for the lowest form, unless the path has a lower one, and about 4.7 Å on the way, or 0.3 Å more in the larger cell). It leaves out the energy to form the defect, and any trapping at others.", "method": "Plane-wave PAW DFT in our DFT code, on the host's r²SCAN lattice, with the supercell fixed and all atoms free. Forms were relaxed from many starts and joined by climbing-image elastic bands, in r²SCAN at 420 eV, in 64 sites with 2×2×2 k-points. The search then went on from its low forms and hops in 216 sites with one mean-value k-point. In all it took 215 relaxations and 178 bands in r²SCAN. r²SCAN's barrier is from single points on the deciding structures, at 520 eV with 2×2×2 k-points. HSE06's adds to each of those the change from r²SCAN to HSE06 in the 64-site cell, where both relaxed the forms and the bands. HSE06 had no search of its own. The barrier has no spin polarisation. Single points at 420 eV, with the searches' k-points, then tested the lowest form and the highest saddle against r²SCAN's triplet and, if that lay under 2.5 eV above, against a start with opposite spins. Warnings about magnetism can come from those. A charged cell has a uniform background, and no correction, which would nearly cancel in a barrier. There is no zero-point, thermal, spin–orbit or added dispersion term.", "known_errors": "Against measured barriers of interstitials, r²SCAN missed 13 in covalent semiconductors, mostly silicon, by 0.11 eV on average (at worst 0.75 too low); 5 of H, Li and He in TiO₂, SnO₂ and In₂O₃ by 0.42 eV on average (at worst 1.15 too low); and 10 loosely measured ones, most in nitrides, by 0.43 eV on average (at worst 1.15 too low). HSE06 did about as well. None was of a halogen or in HfO₂, ZrO₂ or Al₂O₃, and a measured barrier can include trapping or be along a harder direction. The search can miss a lower form or path. A second one, with other random starts and twice the effort, moved 3 of 97 barriers by over 0.1 eV. VASP, on the same structures, came within 0.02 eV of 18 r²SCAN barriers of closed-shell defects in hosts with a gap, on average, and 0.11 at worst.", "doubts": ["Some of these results are doubtful; see the notes after them."], "migration_barrier_eV": {"r2SCAN": 1.17, "HSE06": 1.39}, "r2SCAN_barrier_is_for_travel": "in all three dimensions", "directions": {"about": "These are r²SCAN's as relaxed, and those by extent count from form A. Directions and planes are in the conventional cell, and stand for their equivalents, which together may span more dimensions than one path does. All but the lowest had a lighter search, and so are upper bounds.", "r2SCAN_barriers_by_extent_of_travel_eV": {"in all three dimensions": 1.17}}, "path": {"about": "Structures and energies here are r²SCAN's as relaxed, before the final single points, and energies count from form A. A letter stands for all of a form's copies by symmetry, and a hop may be taken either way. Up to five of the lowest forms are listed, with those on the path. Other atoms than those named may lie well off their sites.", "forms": {"A": {"r2SCAN_energy_eV": 0.0, "is": "La between the sites. Nearest to the guest are 4 Si at 2.70 to 2.71 Å and 6 Ge at 2.97 Å."}, "B": {"r2SCAN_energy_eV": 0.07, "is": "La between the sites. Nearest to the guest are 4 Ge at 2.72 to 2.73 Å and 6 Si at 2.95 to 2.96 Å."}, "C": {"r2SCAN_energy_eV": 0.72, "is": "La between the sites. Nearest to the guest are 4 Si at 2.81 to 2.95 Å, 3 Ge at 2.84 to 2.91 Å and 4 Ge at 3.20 to 3.46 Å."}, "D": {"r2SCAN_energy_eV": 0.79, "is": "La between the sites, with a displaced Si atom 2.9 Å from it. Nearest to the guest are 1 Ge at 2.75 Å, 3 Si at 2.94 to 3.12 Å, 1 Ge at 2.96 Å, 3 Si at 3.34 to 3.41 Å and 2 Ge at 3.35 to 3.40 Å."}, "E": {"r2SCAN_energy_eV": 0.8, "is": "La between the sites. Nearest to the guest are 3 Ge at 2.77 to 2.95 Å, 4 Si at 2.81 to 2.95 Å and 2 Ge at 3.18 Å."}, "F": {"r2SCAN_energy_eV": 0.88, "is": "La between the sites, with a displaced Si atom 2.9 Å from it. Nearest to the guest are 2 Ge at 2.83 to 2.86 Å, 1 Si at 2.93 Å, 2 Si at 3.16 to 3.18 Å, 2 Ge at 3.27 to 3.29 Å, 2 Si at 3.46 to 3.47 Å and 2 Ge at 3.51 to 3.54 Å."}}, "hops": [{"hop": 1, "between": ["A", "E"], "largest_moves": "Si by 1.4 Å and La by 0.8 Å", "r2SCAN_energies_along_it_eV": [0.01, 0.36, 1.17, 0.8, 0.8], "is_the_highest": true}, {"hop": 2, "between": ["E", "C"], "largest_moves": "Ge by 0.9 Å", "r2SCAN_energies_along_it_eV": [0.8, 0.82, 0.8, 0.75, 0.73]}, {"hop": 3, "between": ["F", "C"], "largest_moves": "La by 1.3 Å, Ge by 1.1 Å and Ge by 1.0 Å", "r2SCAN_energies_along_it_eV": [0.88, 0.9, 0.97, 0.84, 0.8, 0.81, 0.73]}], "a_sequence_of_hops_that_repeats": [1, 2, 3, 3, 2, 1], "at_the_highest_saddle": "Nearest to the guest are 4 Si at 2.71 to 2.83 Å, 1 Ge at 2.72 Å, 4 Ge at 2.97 to 3.05 Å and 1 Ge at 3.26 Å."}, "other_spins_with_energies_over_this_lowest_form": [{"unpaired_electrons": 2, "lowest_form_eV": {"r2SCAN_in_the_smaller_cell": 0.86}, "top_of_its_path_eV": {"r2SCAN_in_the_smaller_cell": 1.17}}], "r2SCAN_as_relaxed_by_sites_in_the_supercell_eV": {"64": 1.25, "216": 1.17, "64, for the larger cell's form and saddle": 1.25}, "structures": {"about": "The cells are the host's r²SCAN ones. The atoms are those within 4.5 Å of the guest, in Å from it, as r²SCAN relaxed them. The saddle needn't lie beside the lowest form.", "space_group": "F-43m (216)", "conventional_cell_ang": [[5.545, 0.0, 0.0], [0.0, 5.545, 0.0], [0.0, 0.0, 5.545]], "supercell_ang": [[0.0, 0.0, 16.635], [16.635, 0.0, 0.0], [0.0, 16.635, 0.0]], "lowest_form": ["La 0.00 0.00 0.00", "Si 1.56 1.56 1.56", "Si -1.56 1.56 -1.56", "Si 1.56 -1.56 -1.56", "Si -1.56 -1.57 1.57", "Ge -2.97 0.00 0.00", "Ge 0.00 0.00 2.97", "Ge 0.00 -2.97 0.00", "Ge 0.00 0.00 -2.97", "Ge 2.97 0.01 -0.01", "Ge 0.00 2.97 0.00"], "highest_saddle": ["La 0.00 0.00 0.00", "Si 1.73 1.15 1.75", "Ge 0.22 2.71 0.23", "Si -1.96 0.49 -1.97", "Si 1.58 -1.91 -1.35", "Si -1.35 -1.91 1.59", "Ge 0.08 -0.53 -2.92", "Ge -2.93 -0.55 0.07", "Ge 3.01 -0.39 0.16", "Ge 0.16 -0.38 3.02", "Ge 0.11 -3.26 0.12", "Si 1.59 3.89 -1.26", "Si -1.26 3.89 1.59", "Si -4.07 1.01 1.51", "Si 1.51 1.02 -4.08"]}, "notes_on_the_results": {"doubts": ["In r²SCAN, at the highest saddle, a mostly empty level lies below the host's valence edge, so the defect may not quite hold this charge there.", "At the highest saddle the closed shell isn't the lowest electronic state. With opposite spins free to part, and no net moment, a single point is lower in r²SCAN by 0.11 eV; in HSE06, on r²SCAN's structure in the smaller cell, by 0.21 eV; in HSE06, at its own highest saddle in the smaller cell, by 0.13 eV. In r²SCAN a state with two unpaired electrons is 0.11 eV lower than the closed shell. The barrier as calculated is the closed shell's, and so may be too high, though another hop, which wasn't tested, could limit its fall."]}, "warnings_in_any_run_including_those_set_aside": {"cutoff_below_recommended": "The cutoff of 420 eV is below the recommended 500 eV.", "neb_end_point": "The last end point has a residual force of 0.381 eV/Å, so the barrier from this end point is underestimated.", "lost_moment": "At the last end point: An atom or the cell lost its initial magnetic moment.", "changed_spin": "The magnetic moment of an atom or the cell changed by 0.1 Bohr magnetons between two SCF runs.", "neb_electronic_states": "The barrier may be based on energies from two different electronic states.", "barrier_in_doubt": "The path is highest at an end point, so it has no barrier, to the accuracy of force_tolerance.", "gap_may_close": "The band gap may be spurious or overestimated because this calculation uses exact exchange with too few k-points.", "excitonic_instability": "This calculation may have missed a lower-energy state that has a band gap or unpaired electrons.", "changed_filling": "Electrons may have switched bands or orbitals since an earlier SCF run."}, "run_times": ["a first look at one charge, with several r²SCAN relaxations side by side, in our DFT code (65 atoms): 464 s on 16 vCPUs (AMD EPYC).", "a stretch of the search, which is many r²SCAN relaxations and elastic bands, in our DFT code, 15 runs (65 to 217 atoms): 975 to 7,145 s each on 16 vCPUs (AMD EPYC, Intel Xeon).", "r²SCAN single point, in our DFT code, 6 runs (65 atoms): 25 to 71 s each on 16 vCPUs (AMD EPYC).", "r²SCAN single point, at the higher cutoff and on the finer mesh, in our DFT code, 10 runs (217 atoms): 244 to 974 s each on 16 vCPUs (AMD EPYC).", "relaxations in r²SCAN and then in HSE06, in our DFT code, 4 runs (65 atoms): 170 to 625 s each on 16 vCPUs (AMD EPYC).", "elastic bands in r²SCAN and then in HSE06, with their ends' relaxations, in our DFT code, 3 runs (65 atoms): 1,414 to 1,892 s each on 16 vCPUs (AMD EPYC).", "HSE06 single point, in our DFT code, 2 runs (65 atoms): 205 to 334 s each on 16 vCPUs (AMD EPYC).", "r²SCAN single points that test a closed shell against spin-polarised states, in our DFT code (217 atoms): 770 s on 16 vCPUs (AMD EPYC).", "r²SCAN and HSE06 single points that test a closed shell against spin-polarised states, in our DFT code, 2 runs (65 atoms): 863 to 1,277 s each on 16 vCPUs (AMD EPYC).", "a stretch of the search, which is many r²SCAN relaxations and elastic bands, in our DFT code, 5 runs (217 atoms): 5,089 to 7,604 s each on 32 vCPUs (AMD EPYC, Intel Xeon).", "r²SCAN single point, at the higher cutoff and on the finer mesh, in our DFT code (217 atoms): 440 s on 32 vCPUs (AMD EPYC).", "elastic bands in r²SCAN and then in HSE06, with their ends' relaxations, in our DFT code, 3 runs (65 atoms): 1,262 to 1,894 s each on 32 vCPUs (AMD EPYC)."]}